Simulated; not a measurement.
{"formula": "CoMnFeO4", "space_group": "P4_122", "property": "band gap and magnetic moments under pressure", "method": {"name": "r²SCAN+U (U = 2.3 eV on Co, 1.7 eV on Mn and 2.5 eV on Fe), from cells of slightly less and more volume with the shape and atoms relaxed, at 0 K", "program": "dft", "known_error": "In our tests of r²SCAN on nine mostly stiff crystals without moments, the gap's dE/d ln V was on average 1.0 eV from the measured one and its dE/dP 7 meV per GPa, though a soft crystal's error per GPa can be many times that, and those tests say nothing of a magnet's slopes."}, "notes": ["The remaining notes are on the crystal's structure and ground state.", "In our tests on oxides, the gap in r²SCAN with a U missed measured ones by 0.5 eV on average, and was about as often too wide as too narrow.", "r²SCAN+U can choose the wrong magnetic order, or give one to a crystal that really has none."], "caution": "The crystal's structure or ground state is in some doubt; see the notes after the results.", "values": {"gap_slope_with_pressure_meV_per_GPa": -9.9, "gap_slope_with_log_volume_eV": 1.72, "least_direct_gap_slope_with_log_volume_eV": 1.32, "log_moment_slope_with_log_volume": 0.15, "hydrostatic_bulk_modulus_GPa": 173}, "structure": {"cell": {"a": 5.856, "c": 8.82}, "sites": [["Co", "4c", 0.2462, 0.2462, 0.375], ["Mn", "4a", 0, 0.2524, 0], ["Fe", "4b", 0.5, 0.2493, 0], ["O", "8d", 0.0285, 0.2443, 0.7516], ["O", "8d", 0.2453, 0.4825, 0.9873]], "relaxed_in": "r²SCAN+U (U = 2.3 eV on Co, 1.7 eV on Mn and 2.5 eV on Fe)", "starting_structure": "a calculated one from the Open Quantum Materials Database"}, "ground_state": {"method": "r²SCAN+U", "program": "dft", "energy_above_hull_meV_per_atom": 23, "band_gap_eV": 0.52, "magnetic_order": "ferrimagnetic", "kind_of_order_is_decided_in_this_method": false}, "notes_on_the_results": {"notes": ["With 2% less and more volume (steps of 0.02 in ln V), and the shape and atoms relaxed, in the same magnetic order, the pressure changes by +3.61 and −3.30 GPa, which is a bulk modulus of 173 GPa. Each 1% of volume changes a by 0.29% and c by 0.43%.", "The r²SCAN+U gap changes by −35 meV when squeezed and by +34 meV when stretched, so dE/d ln V is 1.72 eV and dE/dP is −9.9 meV per GPa.", "The least direct gap changes by −27 meV when squeezed and by +26 meV when stretched, so its dE/d ln V is 1.32 eV and its dE/dP is −7.6 meV per GPa.", "The integral of the spin density's size, which is 1.64 μB per atom, changes by −0.30% when squeezed and by +0.29% when stretched, so d ln m/d ln V is 0.15. The net moment doesn't change.", "The remaining notes are on the crystal's structure and ground state.", "The magnetic order is undecided, since the lowest states are too close to rank with confidence.", "In rougher runs, whose k-points may differ, another magnetic order lies only 0.9 meV per Co or Mn or Fe atom above the one that is given, and has a gap in r²SCAN+U that is about 0.4 eV wider."]}, "run_times": {"this_property": ["r²SCAN+U relaxation in a fixed cell, 5 runs (28 atoms, 150 k-points, spin-polarised): from 41 s (2 steps) to 2.2 min (4 steps) on 16 vCPUs, summing to 7.1 min.", "r²SCAN+U single point with band energies, 3 runs (28 atoms, 150 k-points, bands at 16 k-points, spin-polarised): 39 to 59 s each on 16 vCPUs, summing to 2.5 min.", "Together these used 2.6 vCPU-hours."]}}